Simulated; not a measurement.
{"formula": "Ga2SiSe", "space_group": "I-42d", "property": "point defect", "of": {"defect": "F on Se's site"}, "method": {"name": "r²SCAN supercell at one k-point, searched from several starting structures in PBEsol, corrected for its size, and set against HSE06's band edges", "program": "VASP 6.6.1, with our DFT code for the band edges and the permittivity, and pydefect 0.10.1 for the correction"}, "notes": ["Charges from +1 to −1 were calculated, in a supercell of 48 atoms whose images lie 10.7 Å apart. There, at one mean-value k-point, away from Γ, VASP relaxed twelve defect structures with PBEsol, and then, with r²SCAN, the best at each charge that the defect held. A relaxation stops, often at its first step in the second functional, once it is predicted to gain under 4 meV more in the first or 8 meV in the second, and that gain is counted. One that runs out of steps may have up to 50 meV left. The size correction (after Kumagai and Oba) uses a static permittivity of 14.1 to 14.6 by axis.", "F₂ is taken as no richer than at 1000 K and 1 bar, and all else is at 0 K.", "Only the nearest neighbours are listed, so longer bonds may be left out.", "The remaining notes are on the crystal's structure and ground state.", "The gap in r²SCAN is typically 20 to 30% too narrow, by our tests."], "caution": "Some of these results are doubtful; see the notes after them.", "values": {"host_band_gap_eV": 1.75, "stable_charges": [1, -1], "transition_levels": [{"charges": "+1/-1", "above_valence_band_eV": 0.98, "below_conduction_band_eV": 0.78}], "formation_energy_with_fermi_level_at_valence_band_top_eV": {"+1": 1.24, "0": 2.38, "-1": 3.19}, "formation_energy_with_fermi_level_in_mid_gap_eV": 2.11, "growth_for_these_energies": {"favours_the_defect": "most", "chemical_potentials_from_elements_at_0_K_eV": {"F": -4.23, "Se": -1.39}, "in_equilibrium_with": ["the phases into which the crystal would decompose, in its place", "elemental Ga", "elemental Si", "solid GaSe from the Materials Project", "solid SiF₄ from the Materials Project"]}, "capture_of_a_carrier": {"charge_before": 0, "captures": "electron", "zero_phonon_line_eV": 0.95, "relaxation_energy_eV": 0.69, "mean_phonon_energy_meV": 11, "huang_rhys_factor": 60.6, "classical_barrier_to_nonradiative_capture_eV": 0.02, "emission_peak_if_radiative_eV": null, "emission_width_at_300_K_eV": null}}, "structure": {"cell": {"a": 5.679, "c": 11.481}, "sites": [["Ga", "8d", 0.2233, 0.25, 0.125], ["Si", "4a", 0, 0, 0], ["Se", "4b", 0, 0, 0.5]], "relaxed_in": "r²SCAN", "starting_structure": "a calculated one from the Alexandria database"}, "ground_state": {"method": "r²SCAN", "program": "our DFT code", "energy_above_hull_meV_per_atom": 37, "magnetic_order": "none"}, "notes_on_the_results": {"notes": ["Aligned by the mean electrostatic potential, HSE06's valence-band top lies 0.19 eV below r²SCAN's, and its conduction-band bottom 0.19 eV above r²SCAN's, whose gap is 1.38 eV with the supercell's settings. Unless it is said below, a deep level stays put while those edges move, so its depth changes by that edge's shift.", "The level (+1/−1) takes more than one electron at once (negative U), and there the charge 0 lies 0.17 eV higher.", "At a charge of +1, it has 2 Ga at 2.01 to 2.07 Å, where Se had 4 Ga at 2.56 Å (of which 2 Ga are now 3.43 to 3.50 Å away), and lies 0.8 Å off the site. At a charge of −1, it has 2 Ga at 2.04 Å, where Se had 4 Ga at 2.56 Å (of which 2 Ga are now 3.05 Å away), and lies 1.2 Å off the site, and 2 Ga atoms have moved 0.6 to 0.7 Å towards the defect's site.", "These energies put the crystal 37 meV per atom above its competing phases of other formulas, so it is taken as level with them, which narrows the chemical potentials' range or fixes them.", "At a charge of 0 the defect can capture an electron from the conduction-band bottom, which frees 0.95 eV. The atoms then move, by 8.7 amu^½ Å in mass-weighted distance, and give 0.69 eV to phonons, so the emission peaks at 0.25 eV. Of that relaxation, 0.06 eV is the correction for the cell's size, mostly for the ions' polarisation beyond it. The motion and its forces are only those within the cell. By the forces that set off that motion, the phonons' mean energy is 11 meV, and so the Huang–Rhys factor is 61. That makes the band 0.21 eV wide at half its height in the cold, and 0.45 eV at 300 K. The two states' parabolas cross 0.02 eV up, which is the classical barrier to capture without light. Any error in HSE06's gap passes into these energies. This capture is at the level (0/−1), 0.81 eV above the valence-band top and 0.95 eV below the conduction-band bottom. That isn't among the levels above, since the state at a charge of 0 misses being stable by 0.17 eV where it comes nearest. In that state, with one unpaired electron and 51% of the atoms' spin on two Ga, it has 2 Ga at 2.04 Å, where Se had 4 Ga at 2.56 Å (of which 2 Ga are now 3.19 Å away), and lies 0.9 Å off the site. Stiff modes rule the phonons' mean energy, so the Huang–Rhys factor is a lower bound. By these energies so much of what the capture frees goes to phonons that it would hardly give light, so its peak and width are only for information. In our tests in GaN, this method's emission peaks were 0.15 to 0.9 eV too low."], "on_the_method": {"known_error": "Twenty donors' levels were 0.15 eV from measured ones on average, but the seven deeper than 0.1 eV were 0.4 off and the worst 1.4; formation energies were 0.5 eV off for Schottky and Frenkel pairs, nearly all in halides, and a like calculation of neutral oxygen vacancies was 0.8 eV off."}}, "run_times": {"this_property": ["Our DFT code, r²SCAN single point (8 atoms, 75 k-points): 6 s on 4 vCPUs (AMD EPYC).", "Our DFT code, HSE06 single point with band energies (8 atoms, 75 k-points, bands at 2 k-points): 37 s on 16 vCPUs (AMD EPYC).", "Our DFT code, r²SCAN single point with band energies (8 atoms, 5×5×5 k-mesh, bands at 4 k-points): 9 s on 4 vCPUs (AMD EPYC).", "Our DFT code, r²SCAN DFPT Γ-point phonons, permittivity and Born charges with their ground state (8 atoms, 147 k-points, further k-points of its own for the field's response): 42 s on 16 vCPUs (AMD EPYC).", "pydefect, finite-size charge corrections, 12 runs: 2 to 3 s each on 4 vCPUs (AMD EPYC), summing to 27 s.", "Its runs, timed or not, include those on the perfect crystal, and any on an element, but not those behind its hull of competing phases."]}}